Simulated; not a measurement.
{"formula": "Ca2MgTeO6", "space_group": "P2_1/c", "property": "band gap", "method": {"name": "HSE06, without phonons or spin–orbit coupling, but for the values that name the coupling", "program": "dft"}, "notes": ["The change that spin–orbit coupling makes to the gap is from HSE06 made self-consistent with it.", "Coordinates of k are in the reciprocal axes of the conventional cell."], "values": {"band_gap_eV": 5.18, "gap_type": "indirect", "valence_top_at": "zone-boundary point k = (0.5, 0, 0)", "conduction_bottom_at": "Γ", "least_direct_gap_eV": 5.34, "least_direct_gap_at": "Γ", "band_gap_with_spin_orbit_eV": 5.19, "least_direct_gap_with_spin_orbit_eV": 5.34}, "structure": {"cell": {"a": 5.431, "b": 5.558, "c": 9.436, "beta": 124.98}, "sites": [["Ca", "4e", 0.2371, 0.0487, 0.7487], ["Mg", "2a", 0, 0, 0], ["Te", "2d", 0.5, 0, 0.5], ["O", "4e", 0.171, 0.1962, 0.4562], ["O", "4e", 0.259, 0.7169, 0.4514], ["O", "4e", 0.3485, 0.0285, 0.26]], "relaxed_in": "r²SCAN", "starting_structure": "a calculated one from the Alexandria database"}, "ground_state": {"method": "r²SCAN", "program": "dft", "energy_above_hull_meV_per_atom": 0, "band_gap_eV": 4.11, "band_gap_with_spin_orbit_eV": 4.12, "magnetic_order": "none"}, "notes_on_the_results": {"on_the_method": {"known_error": "In our tests on crystals other than halides to which it gave 4 to 6 eV, HSE06 missed 14 measured band gaps by 0.4 eV on average, nearly always too narrow, and 28 edges of absorption by as much, either way."}}, "run_times": {"this_property": ["HSE06 single point with band energies, 2 runs (20 atoms): 20 s (18 k-points, bands at 1 k-point) and 24 s (24 k-points, bands at 6 k-points) on 16 vCPUs (AMD EPYC).", "HSE06+SOC single point with band energies (20 atoms, 18 k-points, bands at 1 k-point): 2.3 min on 16 vCPUs (AMD EPYC).", "Together these used 49 vCPU-minutes."]}}